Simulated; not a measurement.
{"formula": "Pu2Cl3F", "space_group": "C2/m", "property": "electric field gradients and quadrupole couplings", "method": {"name": "r²SCAN+U (U = 1 eV on Pu)", "program": "dft", "known_error": "In our tests on 74 crystals, none a known magnet or with a U, 83 quadrupole couplings lay typically 10% from the measured ones, but small ones can be far off, and in four salts with nearly degenerate d orbitals Fe's Mössbauer splittings were mostly 1.6 to 3 times too large."}, "notes": ["The gradients are for atoms at rest. Vzz is the tensor's principal value of largest size. A coupling is the size of eQVzz/h, for the isotope's tabulated quadrupole moment Q (Stone, IAEA, INDC(NDS)-0833, 2021). A site's number counts its element's sites in the structure's order.", "Spin–orbit coupling is left out, which can move the gradients at and beside Pu. In our tests it moved some heavy elements' by next to nothing, and Bi's in Bi₂Se₃ by over half.", "The gradients are those of the magnetic state, whose order, uneven filling of the orbitals or slight distortion can give a site a gradient or an asymmetry that the structure's symmetry forbids. Where it makes a site's atoms differ, the largest is given. An NQR line leaves out the hyperfine field of that order, which would split it.", "The remaining notes are on the crystal's structure and ground state.", "The ground state's moments on plutonium are the spins alone, without the orbital moments that spin–orbit coupling brings. The real moments on plutonium, and their order, may be quite different, and in many such metals they vanish.", "r²SCAN+U can choose the wrong magnetic order, or give one to a crystal that really has none."], "caution": "Some of these results are doubtful; see the notes after them.", "values": {"sites": {"Pu1": {"Vzz_1e21_V_per_m2": null}, "Pu2": {"Vzz_1e21_V_per_m2": null}, "Cl1": {"Vzz_1e21_V_per_m2": -1.78, "asymmetry": 0.34, "Vzz_axis": "at 65° to its shortest bond (to Pu)", "isotope": "35Cl", "quadrupole_coupling_size_MHz": 3.51, "highest_NQR_line_MHz": 1.79}, "Cl2": {"Vzz_1e21_V_per_m2": 2.48, "asymmetry": 0.03, "Vzz_axis": "towards a neighbouring Pu", "isotope": "35Cl", "quadrupole_coupling_size_MHz": 4.9, "highest_NQR_line_MHz": 2.45}, "Cl3": {"Vzz_1e21_V_per_m2": -1.17, "asymmetry": 0.16, "Vzz_axis": "at 33° to its shortest bond (to Pu)", "isotope": "35Cl", "quadrupole_coupling_size_MHz": 2.31, "highest_NQR_line_MHz": 1.16}, "F": {"Vzz_1e21_V_per_m2": 1.33, "asymmetry": 0.87}}}, "structure": {"cell": {"a": 15.077, "b": 4.186, "c": 10.618, "beta": 112.22}, "sites": [["Pu", "4i", 0.0944, 0, 0.4492], ["Pu", "4i", 0.3584, 0, 0.1803], ["Cl", "4i", 0.1558, 0, 0.0126], ["Cl", "4i", 0.2737, 0, 0.3847], ["Cl", "4i", 0.4402, 0, 0.7527], ["F", "4i", 0.0884, 0, 0.6861]], "relaxed_in": "r²SCAN+U (U = 1 eV on Pu)", "starting_structure": "a calculated one from the Alexandria database"}, "ground_state": {"method": "r²SCAN+U", "program": "dft", "energy_above_hull_meV_per_atom": 35, "magnetic_order": "antiferromagnetic", "kind_of_order_is_decided_in_this_method": false}, "notes_on_the_results": {"notes": ["In 10²¹ V/m², Vzz comes out as +21.8 (asymmetry 0.50) at Pu1 and +7.91 (asymmetry 0.39) at Pu2. That isn't given as a value, since the f shell may be partly filled, and this calculation can't be relied on for which of its orbitals are filled.", "By Löwdin's projections, Cl1's p orbital along the axis of Vzz holds 1.82 electrons, and the two across it 1.78 each on average; Cl2's p orbital along the axis of Vzz holds 1.76 electrons, and the two across it 1.80 each on average; Cl3's p orbital along the axis of Vzz holds 1.81 electrons, and the two across it 1.78 each on average. These counts move charge from anions to cations, so they compare only between sites with like neighbours, and to about 0.03 electron. In our tests an imbalance of under 0.2 electron followed the gradient poorly.", "At F, a coarser mesh of k-points may change the gradient by up to a quarter, or by 0.04 × 10²¹ V/m² where it is small.", "Where the asymmetry is near 1, Vzz's sign and axis say little.", "The remaining notes are on the crystal's structure and ground state.", "The lowest calculated mixture of competing phases rests on the fitted energy of Pu, with which that metal's compounds can be off by 1 eV for each of its atoms. Alloys and other metal-rich compounds of Pu are left out in r²SCAN+U, and one of them might lower the mixture.", "The magnetic order is undecided, since the lowest states are too close to rank with confidence.", "The electrons with a U may settle in several states, and this is the lowest that a search found in this cell.", "The crystal comes out as a metal with its U, which suits insulators: a U favours moments, and an order of charges or orbitals that would open a gap can be missed."]}, "run_times": {"this_property": ["r²SCAN+U single point with electric field gradients, 2 runs (24 atoms, spin-polarised): 3.0 min (144 k-points) and 12 min (360 k-points) on 16 vCPUs (Intel Xeon).", "r²SCAN+U single point (24 atoms, 144 k-points, spin-polarised): 2.0 min on 16 vCPUs (Intel Xeon).", "Together these used 4.4 vCPU-hours."]}}